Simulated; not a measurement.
{"formula": "Rb2NaAl6F21", "space_group": "C2", "property": "point defect", "of": {"defect": "F vacancy", "site": ["F", "4c", 0.1402, 0.717, 0.12]}, "method": {"name": "DD-RSH-CAM supercell at one k-point, with the atoms held where r²SCAN left them after a search in PBEsol, and corrected for its size", "program": "VASP 6.6.1, with our DFT code for the band gap and the permittivities, and pydefect 0.10.1 for the correction", "known_error": "Seven anion vacancies' levels were 0.2 eV from measured ones on average."}, "notes": ["In our tests on seven alkali halides, DD-RSH-CAM's gap was within 0.45 eV of the measured one in five, and 0.8 and 1.3 eV too wide in the two fluorides. So this gap may be too wide, and levels may lie nearer one edge or both than is given.", "The remaining notes are on the crystal's structure and ground state.", "The gap of a halide in r²SCAN is typically 25 to 35% too narrow, by our tests."], "caution": "Some of these results are doubtful; see the notes after them.", "values": {"host_band_gap_eV": 14.57, "stable_charges": [1, 0, -1], "transition_levels": [{"charges": "+1/0", "above_valence_band_eV": 10.99, "below_conduction_band_eV": 3.58}, {"charges": "0/-1", "above_valence_band_eV": 11.93, "below_conduction_band_eV": 2.65}]}, "structure": {"cell": {"a": 12.044, "b": 6.975, "c": 10.149, "beta": 113.2}, "sites": [["Rb", "4c", 0.1368, 0, 0.9067], ["Na", "2a", 0, 0.4787, 0], ["Al", "4c", 0.0635, 0.4651, 0.6909], ["Al", "4c", 0.1867, 0.2154, 0.31], ["Al", "4c", 0.1867, 0.716, 0.307], ["F", "2b", 0, 0.5127, 0.5], ["F", "4c", 0.0347, 0.6489, 0.2861], ["F", "4c", 0.0526, 0.2839, 0.3397], ["F", "4c", 0.1075, 0.2239, 0.1252], ["F", "4c", 0.1231, 0.4222, 0.8757], ["F", "4c", 0.1402, 0.717, 0.12], ["F", "4c", 0.1454, 0.9647, 0.3118], ["F", "4c", 0.1603, 0.2833, 0.6641], ["F", "4c", 0.1754, 0.6495, 0.712], ["F", "4c", 0.2308, 0.4656, 0.3133], ["F", "4c", 0.2305, 0.7045, 0.4989]], "relaxed_in": "r²SCAN", "starting_structure": "a measured one from the Crystallography Open Database"}, "ground_state": {"method": "r²SCAN", "program": "our DFT code", "energy_above_hull_meV_per_atom": 1, "magnetic_order": "none"}, "notes_on_the_results": {"notes": ["By its imaginary polar vibration the perfect crystal would distort at 0 K, and these numbers are for the undistorted form.", "Charges from +1 to −1 were calculated, in a supercell of 90 atoms whose images lie 10.1 Å apart. There, at one mean-value k-point, away from Γ, VASP relaxed seven defect structures with PBEsol, and then, with r²SCAN, the best at each charge that the defect held. A relaxation stops, often at its first step in the second functional, once it is predicted to gain under 4 meV more in the first or 8 meV in the second, and that gain is counted. One that runs out of steps may have up to 50 meV left. The size correction (after Kumagai and Oba) uses a static permittivity taken as 4.8 to 11.6 by axis. In our DFT code's perturbation theory with r²SCAN a polar vibration is imaginary, at 26i cm⁻¹, so the crystal has no static permittivity of its own, and that vibration is taken as real and very soft. Of three sites it is on the one that is lowest at a charge of +1, by 0.36 and 0.49 eV in PBEsol. Its other charges were started only there, and on another site its levels may differ. Of the eleven sites that F has, only three were calculated.", "VASP then ran DD-RSH-CAM on three of the defect's structures and on the perfect cell, with the atoms held. Those are the states that were stable in r²SCAN or might become so, and the hybrid hasn't tested any other charge. The valence-band top is the perfect cell's highest level, moved by r²SCAN's step from its k-point to the true top, and the gap of 14.6 eV is DD-RSH-CAM's by our DFT code. DD-RSH-CAM's share of exact exchange falls from 100% at short range to 54% at long range, which is the inverse of the crystal's electronic permittivity, and is half way between at 0.3 Å.", "As the Fermi level rises through the gap, the defect's charge goes from +1 to 0, then −1. (+1/0) lies 10.99 eV above the valence-band top and 3.58 eV below the conduction-band bottom. (0/−1) lies 11.93 eV above the valence-band top and 2.65 eV below the conduction-band bottom.", "Counting from the valence-band top, the study from r²SCAN's energies, in HSE06's gap of 9.6 eV, has (+1/0) at 7.28 eV; (0/−1) at 8.39 eV. That puts (+1/0) 2.29 eV and (0/−1) 1.18 eV below HSE06's conduction-band bottom.", "At a charge of +1, its nearest Al (at first 1.75 Å away) moves about 0.3 Å outwards. At a charge of 0, with one unpaired electron and 56% of the atoms' spin on one Al, its nearest Al (at first 1.75 Å away) moves by under 0.05 Å on average. At a charge of −1, its nearest Al (at first 1.75 Å away) moves about 0.35 Å inwards."]}, "run_times": {"this_property": ["Our DFT code, r²SCAN DFPT permittivity and Born charges with their ground state (30 atoms, 24 k-points, further k-points of its own for the field's response): 24 s on 16 vCPUs (Intel Xeon).", "Our DFT code, RPA@r²SCAN dielectric matrix at one q-point with its ground state (30 atoms, 3 k-points, 1,635 empty bands, 150 eV screening cutoff): 1.7 min on 16 vCPUs (Intel Xeon).", "Our DFT code, DD-RSH-CAM single point (30 atoms, 15 k-points): 2.2 min on 16 vCPUs (Intel Xeon).", "Our DFT code, DD-RSH-CAM's screened stand-in single point with band energies (30 atoms, 15 k-points, bands at 1 k-point): 2.2 min on 16 vCPUs (Intel Xeon).", "Our DFT code, r²SCAN single point (30 atoms, 24 k-points): 17 s on 4 vCPUs (Intel Xeon).", "Our DFT code, HSE06 single point with band energies (30 atoms, 15 k-points, bands at 1 k-point): 96 s on 16 vCPUs (AMD EPYC).", "Our DFT code, r²SCAN single point with band energies (30 atoms, 63 k-points, bands at 4 k-points): 12 s on 16 vCPUs (AMD EPYC).", "Our DFT code, r²SCAN DFPT Γ-point phonons, permittivity and Born charges with their ground state (30 atoms, 24 k-points, further k-points of its own for the field's response): 72 s on 16 vCPUs (AMD EPYC).", "pydefect, finite-size charge corrections, 8 runs: 2 to 4 s each on 4 vCPUs, summing to 24 s.", "Its runs, timed or not, include those on the perfect crystal, and the semilocal search for the defect's structures."]}}